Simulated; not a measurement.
{"formula": "LiPdPb", "space_group": "P6_3/mmc", "property": "relaxed structure and formation energy", "method": {"name": "r²SCAN", "program": "our DFT code", "known_error": "On alloys and other crystals with few anions or none in our tests, it missed measured formation enthalpies by 0.05 eV per atom and volumes by 1.5% on average. Its competing phases and elements may have used any of our builds. Put on one zero, their energies agreed within 0.13 meV per atom in nine of ten, but about one magnetic run in fifty ended in another state."}, "notes": ["A learned potential took the relaxation's first steps, and DFT finished it. No distortion of lower symmetry was looked for, except any that an order of spins or orbitals brings, so the crystal may be unstable against one.", "The values with spin–orbit coupling rest on a further run, with no atom moved. All the others leave it out. In our tests on six compounds, our DFT code and VASP differed by 0.01 eV per atom on average in the coupling's effect on the formation energy.", "The hull is built from a list of measured and predicted phases of these elements, in the same method. Most of those were relaxed by a learned potential and then loosely by DFT, which in a few left the potential's cell as it was.", "In our tests the cohesive energies of 22 transition metals missed by 0.4 eV per atom on average, and a compound carries its elements' errors in proportion.", "Without spin–orbit coupling, which lowers free atoms of Tl, Pb, Bi and Po, the cohesive energy is too high.", "The states at the Fermi level are averaged over about 0.1 eV.", "The formation energy is relative to bcc Li, fcc Pd (ferromagnetic in r²SCAN, unlike the real metal; the moments lower that metal by about 10 meV per Pd atom) and fcc Pb."], "values": {"formation_energy_eV_per_atom": -0.419, "energy_above_hull_meV_per_atom": 20, "cohesive_energy_eV_per_atom": 3.25, "band_gap_eV": 0.0, "states_at_fermi_level_per_eV_per_atom": 0.33, "unenhanced_sommerfeld_coefficient_mJ_per_K2_per_mol_of_atoms": 0.77, "density_g_per_cm3": 9.45, "volume_Å3_per_atom": 18.77, "magnetic_order": "none", "formation_energy_with_spin_orbit_eV_per_atom": -0.407, "band_gap_with_spin_orbit_eV": 0.0, "states_at_fermi_level_with_spin_orbit_per_eV_per_atom": 0.34, "dimensions_of_bonding": 3, "is_polar": false, "nearest_neighbours_Å": {"Pd–Pb": 2.74, "Li–Li": 2.9}, "neighbours": {"Li": "2 Li at 2.90 Å, 6 Pd at 3.10 Å and 6 Pb at 3.10 Å", "Pd": "5 Pb (3 at 2.74 and 2 at 2.90 Å) and 6 Li at 3.10 Å", "Pb": "5 Pd (3 at 2.74 and 2 at 2.90 Å) and 6 Li at 3.10 Å"}, "shortest_distances_of_other_pairs_Å": {"Pd–Pd": 3.98, "Pb–Pb": 3.98}, "lowest_mixture_of_other_formulas": [{"formula": "Li3Pd2Pb2", "space_group": "C2/m", "share_of_atoms": 0.778, "formation_energy_eV_per_atom": -0.46, "structure_is_from": "Alexandria"}, {"formula": "PdPb", "space_group": "Pnma", "share_of_atoms": 0.222, "formation_energy_eV_per_atom": -0.289, "structure_is_by_analogy": true}], "energy_above_that_mixture_meV_per_atom": 2}, "structure": {"cell": {"a": 4.738, "c": 5.793}, "sites": [["Li", "2a", 0, 0, 0], ["Pd", "2c", "1/3", "2/3", 0.25], ["Pb", "2d", "1/3", "2/3", 0.75]], "relaxed_in": "r²SCAN", "before_relaxation": {"source": "a calculated one from the Alexandria database", "space_group": "P6_3/mmc", "cell": {"a": 4.791, "c": 5.82}, "sites": [["Li", "2a", 0, 0, 0], ["Pd", "2c", "1/3", "2/3", 0.25], ["Pb", "2d", "1/3", "2/3", 0.75]]}}, "notes_on_the_results": {"notes": ["The crystal lies 20 meV per atom above another structure of this formula, one from our own calculations in space group Cmcm. That structure has a formation energy of −0.440 eV per atom and 18.4 Å³ per atom, and is listed with 6 atoms in its primitive cell. On its own mesh of k-points, that structure's gap is zero in r²SCAN.", "The relaxed crystal is itself among the listed phases, one from Alexandria.", "No lower state came from starting with parallel spins."]}, "run_times": {"relaxation_and_ground_state": ["The learned potential PET-MAD, first guess at the structure, which DFT may not use (6 atoms): 17 s on 4 vCPUs (AMD EPYC).", "Our DFT code, r²SCAN single point, 5 runs (6 atoms): from 4 s (384 k-points, spin-polarised, light settings) to 18 s (100 k-points, spin-polarised) on 4 vCPUs, summing to 45 s.", "Our DFT code, r²SCAN relaxation (6 atoms, 448 k-points, 4 steps): 10 s on 4 vCPUs (Intel Xeon 6975P-C).", "Our DFT code, r²SCAN single point with band energies (6 atoms, 567 k-points, bands at 176 k-points): 14 s on 4 vCPUs (Intel Xeon Platinum 8488C).", "Our DFT code, r²SCAN single point with density of states (6 atoms, 180 k-points, 1,440-point k-mesh for the density of states): 5 s on 4 vCPUs (AMD EPYC).", "Our DFT code, r²SCAN+SOC single point with density of states (6 atoms, 180 k-points, 1,440-point k-mesh for the density of states): 11 s on 4 vCPUs (AMD EPYC).", "Together these used 6.8 vCPU-minutes."]}}